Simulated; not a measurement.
{"formula": "KAg2Zn2Cl7", "space_group": "R32", "property": "refractive index and optical absorption", "method": {"name": "r²SCAN+rVV10 by independent particles, moved to HSE06's gap, without excitons, local fields, phonons or spin–orbit coupling", "program": "dft", "known_error": "In our tests on 54 crystals with direct gaps over 1.2 eV, it missed the refractive index measured below the gap by 3% on average, while Abbe numbers were about a quarter too high, and absorption near the edge was often only half the measured."}, "notes": ["The onsets rest on HSE06's gap, which is too narrow in such halides, and leave out excitons, which lower a real edge and so take back part of that error. In our tests on five, that gap lay from 1.5 eV under the measured edge of absorption to 0.3 above it.", "The remaining notes are on the crystal's structure and ground state.", "r²SCAN+rVV10 puts Cu's and Ag's filled d levels too high, so such a compound's gap is typically 1 to 2 eV too narrow, and can close."], "caution": "Some of these results are doubtful; see the notes after them.", "structure": {"cell": {"a": 6.887, "c": 30.216}, "sites": [["K", "3a", 0, 0, 0], ["Ag", "6c", 0, 0, 0.2622], ["Zn", "6c", 0, 0, 0.4246], ["Cl", "3b", 0, 0, 0.5], ["Cl", "18f", 0.0117, 0.3674, 0.2653]], "relaxed_in": "r²SCAN+rVV10", "starting_structure": "a calculated one from the Alexandria database"}, "values": {"refractive_index_at_long_wavelengths": 1.58, "electronic_permittivity": 2.5, "refractive_index_at_589_nm": 1.6, "refractive_index_at_589_nm_by_polarisation": {"across c": 1.62, "along c": 1.56}, "birefringence_at_long_wavelengths": 0.06, "birefringence_at_589_nm": 0.066, "abbe_number": 37, "onset_of_direct_absorption_at_1_per_μm_eV": 4.64, "onset_above_band_gap_eV": 0.04, "onset_of_direct_absorption_at_10_per_μm_eV": 5.79, "direct_absorption_at_589_nm_per_μm": 0, "efficiency_of_an_ideal_solar_cell_0.5_μm_thick_by_direct_absorption_percent": 0.0}, "ground_state": {"method": "r²SCAN+rVV10", "program": "dft", "energy_above_hull_meV_per_atom": 124, "magnetic_order": "none"}, "notes_on_the_results": {"notes": ["Every transition is moved up by 1.08 eV, which makes the least direct gap 4.61 eV, as in HSE06. That is also its band gap.", "The transition across r²SCAN+rVV10's least direct gap, at Γ, is allowed: its Kane energy 2|p|²/m is 2.03 eV, as a mean over polarisations (3.0 across c and 0.00 along c). That is summed over the 4 transitions within about 0.03 eV of the lowest.", "Some polarisation reaches 1 per μm at 4.63 eV, and at 5.62 eV all of them do, a spread of 0.99 eV. By axis, it is first reached at 4.63 eV across c and 5.62 eV along c.", "Up to 12 eV, the mean ε₂, smoothed by 0.1 eV, has peaks of 0.95 at 6.6 eV, 3.1 at 8.3 eV, 2.8 at 10.4 eV and 3.0 at 11.2 eV.", "Spin–orbit coupling, which is left out, narrows the band gap by 0.09 eV, and may move the onsets by as much."]}, "run_times": {"this_property": ["HSE06 single point with band energies (12 atoms, 16 k-points, bands at 2 k-points): 11 s on 16 vCPUs (AMD EPYC).", "r²SCAN+rVV10 single point with independent-particle optics (12 atoms, 49 k-points, 131 bands, k·p interpolation between the k-points): 92 s on 4 vCPUs (Intel Xeon).", "r²SCAN+rVV10 single point with independent-particle optics (12 atoms, 49 k-points, 1 k-point for the optics, 34 empty bands): 70 s on 4 vCPUs (Intel Xeon).", "Together these used 14 vCPU-minutes."]}}